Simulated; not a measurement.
{"formula": "LaAcBiN", "space_group": "P4/nmm", "property": "effective masses", "method": {"name": "r²SCAN+rVV10 without spin–orbit coupling or phonons, as the bare bands' conductivity masses, averaged over each edge's carriers at 300 K", "program": "The DFT code and BoltzTraP2 26.3.1", "known_error": "In our tests on two lead chalcogenides, of whose gaps spin–orbit coupling takes much, masses without it were about four times the measured ones or more."}, "notes": ["A carrier's mass is the harmonic mean over directions.", "The distance to the next band is the least at one k-point, among the states within 0.1 eV of the edge.", "The remaining notes are on the crystal's structure and ground state.", "Without spin–orbit coupling, the gap in r²SCAN+rVV10 of a compound of Pb, Bi or Po can be far wider than the real one, as it is in PbTe and Bi₂Te₃.", "With spin–orbit coupling a gap in r²SCAN+rVV10 is usually too narrow, so it needn't be nearer the real one than the gap without."], "caution": "Some of these results are doubtful; see the notes after them.", "values": {"electron_mass_mₑ": 0.28, "electron_masses_by_direction_mₑ": {"in the ab plane": 0.19, "along c": 6.2}, "electron_density_of_states_mass_mₑ": 0.59, "effective_density_of_conduction_states_at_300_K_per_cm3": 1.1e+19, "conduction_bottom_at": "Γ", "distance_to_the_next_conduction_band_eV": 0.0, "hole_mass_mₑ": 0.48, "hole_masses_by_direction_mₑ": {"in the ab plane": 3.7, "along c": 0.18}, "hole_density_of_states_mass_mₑ": 2.1, "effective_density_of_valence_states_at_300_K_per_cm3": 7.5e+19, "valence_top_at": "Γ", "distance_to_the_next_valence_band_eV": 0.02}, "structure": {"origin_choice": 2, "cell": {"a": 4.87, "c": 9.785}, "sites": [["La", "2a", 0.75, 0.25, 0], ["Ac", "2c", 0.25, 0.25, 0.3271], ["Bi", "2c", 0.25, 0.25, 0.7036], ["N", "2c", 0.25, 0.25, 0.0813]], "relaxed_in": "r²SCAN+rVV10", "starting_structure": "a calculated one from the Alexandria database"}, "ground_state": {"method": "r²SCAN+rVV10", "program": "dft", "energy_above_hull_meV_per_atom": 0, "magnetic_order": "none"}, "notes_on_the_results": {"notes": ["Spin–orbit coupling, which is left out, takes much of HSE06's gap, so the real masses may be far from these, and even several times lighter.", "With spin–orbit coupling HSE06 leaves little or no gap, so the real crystal may be a semimetal without these band edges.", "The remaining notes are on the crystal's structure and ground state.", "Spin–orbit coupling takes the ground state's density of states at the Fermi level from 0.00 to 0.05 per eV per atom."]}, "run_times": {"this_property": ["r²SCAN+rVV10 single point with band energies, 2 runs (8 atoms, 100 k-points): 22 s (bands at 2 k-points) and 31 s (bands at 32 k-points) on 4 vCPUs (Intel Xeon).", "r²SCAN+rVV10 single point with band energies, 5 runs (8 atoms, 100 k-points): from 20 s (bands at 127 k-points) to 33 s (bands at 245 k-points) on 16 vCPUs (Intel Xeon), summing to 2.2 min.", "BoltzTraP2, band interpolation and Boltzmann transport (8 atoms, 7 bands, 626 irreducible k-points): 11 s on 4 vCPUs (AMD EPYC).", "Together these used 39 vCPU-minutes."]}}